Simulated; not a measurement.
{"formula": "EuMnO3", "space_group": "Pnma", "property": "the elastic constants, and the bulk, shear and Young's moduli, in HSE06+D3", "method": {"name": "small strains in HSE06, starting from the crystal as relaxed in HSE06+D3", "program": "dft", "run_in": "HSE06+D3", "as_run": ["The DFT code strained the relaxed crystal in HSE06+D3. Its stresses aren't corrected for its coarse k-mesh, since we make no such correction for a magnetic insulator."], "by_quantity": ["bulk modulus: HSE06+D3, Hill's mean"], "in_general": "The crystal is relaxed in HSE06, with D3 dispersion if its ground state is in HSE06+D3 or has layers, chains or molecules, and strained slightly along each independent direction, in its magnetic order. Each cell's atoms are relaxed on a coarse k-mesh, and r²SCAN's change of stress on a fine one corrects for that, except in magnetic, correlated or nearly gapless insulators. The moduli are Hill's means at 0 K. The DFT code relaxes the crystal and each strained cell's atoms, and gives the stresses. Our own scripts combine them and fit the constants."}, "notes": ["The DFT code strained the relaxed crystal in HSE06+D3. Its stresses aren't corrected for its coarse k-mesh, since we make no such correction for a magnetic insulator."], "values": {"bulk_modulus_in_HSE06+D3_in_GPa": 171, "shear_modulus_in_HSE06+D3_in_GPa": 82, "Young's_modulus_in_HSE06+D3_in_GPa": 212}, "structure": {"cell": {"a": 5.824, "b": 7.372, "c": 5.318}, "sites": [["Eu", "4c", 0.0759, 0.25, 0.4884], ["Mn", "4a", 0, 0, 0], ["O", "4c", 0.4683, 0.25, 0.5996], ["O", "8d", 0.1724, 0.5471, 0.706]], "relaxed_in": "HSE06+D3", "starting_structure": "a measured one from the Crystallography Open Database"}, "notes_on_the_results": {"notes": ["Elastic constants in GPa (atoms relaxed under strains of about 1%, x along a and y in the plane of a and b): C₁₁ = 205, C₁₂ = 144, C₁₃ = 108, C₂₂ = 336, C₂₃ = 135, C₃₃ = 272, C₄₄ = 103, C₅₅ = 80.6, C₆₆ = 96.0.", "A polycrystal, by Hill's mean: bulk modulus 171 GPa, shear modulus 81.9 GPa, Young's modulus 212 GPa, Poisson's ratio 0.29."]}, "run_times": {"this_calculation": ["HSE06+D3 relaxation in a fixed cell for the elastic constants, 7 runs (20 atoms, 64 k-points, spin-polarised): from 2.5 min (4 steps) to 6.1 min (5 steps) on 16 vCPUs, summing to 25 min."]}}